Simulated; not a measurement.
{"formula": "TbCuS2", "space_group": "P2_1/c", "property": "band gap", "method": {"name": "HSE06, without phonons or spin–orbit coupling", "program": "our DFT code", "known_error": "In our tests on 80 compounds of Cu or Ag, HSE06 missed the measured gap by 0.35 eV on average, and was usually too narrow."}, "notes": ["Real 4f levels can lie within the gap, and absorb light below it.", "The remaining notes are on the crystal's structure and ground state.", "Tb is calculated as trivalent, with its 4f electrons held in the core, so their moment and levels are left out. Its PAW file is pslibrary's, regenerated with an added f projector that was set by agreement with VASP."], "caution": "The crystal's structure or ground state is in some doubt; see the notes after the results.", "values": {"band_gap_eV": 2.18, "gap_type": "direct", "valence_top_at": "Γ", "conduction_bottom_at": "Γ", "least_direct_gap_eV": 2.18}, "structure": {"cell": {"a": 6.382, "b": 7.006, "c": 6.731, "beta": 97.46}, "sites": [["Tb", "4e", 0.1932, 0.0492, 0.3019], ["Cu", "4e", 0.4174, 0.6574, 0.4459], ["S", "4e", 0.0762, 0.7266, 0.4975], ["S", "4e", 0.4108, 0.115, 0.7198]], "relaxed_in": "r²SCAN", "starting_structure": "a measured one from the Crystallography Open Database"}, "ground_state": {"method": "r²SCAN", "program": "our DFT code", "energy_above_hull_meV_per_atom": 0, "band_gap_eV": 1.49, "magnetic_order_without_4f_moments": "none"}, "notes_on_the_results": {"notes": ["The remaining notes are on the crystal's structure and ground state.", "Learned potentials relaxed some other structures of this formula and put them higher, and DFT didn't calculate them, so one may still be lower."]}, "run_times": {"this_property": ["Our DFT code, HSE06 single point with band energies (16 atoms, 60 k-points, bands at 3 k-points): 3.7 min on 16 vCPUs (AMD EPYC)."]}}